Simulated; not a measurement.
{"formula": "Mg8Ag2Sn", "space_group": "Imm2", "property": "orbital make-up of the electronic states", "method": {"name": "r²SCAN, with Löwdin's projections of the states", "program": "our DFT code", "known_error": "In our tests on 61 crystals, our DFT code and VASP agreed within 0.05 eV on a centre and 1 point on a share nine times in ten, but another choice of orbitals often changes a share by 10 to 60% of itself, and typically moves a centre by 0.1 eV, or by 0.3 for an early metal's d and 0.7 for a metal's p."}, "notes": ["Our DFT code projects the states on free atoms' orbitals, made orthogonal by Löwdin's method, and our own script averages over energy, so counts and shares are approximate.", "A shell's centre is the mean energy of the middle 80% of its filled states, over all its element's atoms, and its marks are the means around their 10% and 90% points. Its count includes its share of the bonds, so a formally empty shell has one too.", "Energies are from the Fermi level, and states are counted down to −12 eV, or −17 for Sn 5s and Sn 5p. A shell may have gaps between its marks, so its centre is a mean and needn't be a level. Weight in a distant band can pull a mark far out, and the centre too.", "Densities of states are of both spins, and are converged to about 5%, except beside narrow peaks and in dips. Those at the Fermi level are averaged over about 0.1 eV, so beside a steep edge they take in its tail.", "These states are calculated without spin–orbit coupling, which would split Sn 5p."], "caution": "Some of these results are doubtful; see the notes after them.", "values": {"filled_shells": {"Ag 4d": {"electrons_per_atom": 9.9, "centre_eV": -5.48, "lower_mark_eV": -5.7, "upper_mark_eV": -5.1}, "Sn 5s": {"electrons_per_atom": 1.8, "centre_eV": -7.86, "lower_mark_eV": -9.1, "upper_mark_eV": -3.4}, "Sn 5p": {"electrons_per_atom": 4.4, "centre_eV": -2.93, "lower_mark_eV": -5.3, "upper_mark_eV": -1.0}}, "states_at_the_fermi_level_per_eV_per_atom": 0.31, "mean_states_per_eV_per_atom_in_ranges_from_the_fermi_level": {"−1.5 to 0 eV": 0.32, "−0.3 to 0 eV": 0.31, "0 to 0.3 eV": 0.32, "0 to 1.5 eV": 0.35}, "shares_at_the_fermi_level_percent": {"Sn 5p": 10, "Sn 5s": 1, "Ag 4d": 1, "the rest": 88}, "states_at_the_fermi_level_per_eV_per_atom_of_its_element": {"Ag 4d": 0.022, "Sn 5s": 0.046, "Sn 5p": 0.33}}, "structure": {"cell": {"a": 4.716, "b": 14.301, "c": 6.91}, "sites": [["Mg", "2a", 0, 0, 0], ["Mg", "2b", 0, 0.5, 0.2119], ["Mg", "4d", 0, 0.165, 0.6826], ["Mg", "4d", 0, 0.2049, 0.1343], ["Mg", "4d", 0, 0.3767, 0.8408], ["Ag", "4d", 0, 0.3398, 0.4361], ["Sn", "2a", 0, 0, 0.4191]], "relaxed_in": "r²SCAN", "starting_structure": "a calculated one from the Alexandria database"}, "ground_state": {"method": "r²SCAN", "program": "our DFT code", "energy_above_hull_meV_per_atom": 65, "magnetic_order": "none"}, "notes_on_the_results": {"notes": ["Within 1.5 eV of the Fermi level the density of states, per eV and atom and averaged over about 0.1 eV, is highest (0.37) at +1.40 eV. Within 1.5 eV of the Fermi level it is lowest (0.29) at −0.75 eV.", "The rest of the states lies in shells that aren't named, such as most elements' outer s, or in no orbital, as between the atoms. At the Fermi level it is so large that the named shells are a poor description. Most metals' empty p shells aren't projected on, so their neighbours' counts and shares take in part of that weight."]}, "run_times": {"this_property": ["Our DFT code, r²SCAN single point with density of states (11 atoms, 8×8×8 k-mesh, 15×15×15 k-mesh for the density of states): 86 s on 16 vCPUs (AMD EPYC)."]}}